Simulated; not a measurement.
{"formula": "SrLaCuRuO6", "space_group": "Pc", "property": "orbital make-up of the electronic states", "method": {"name": "r²SCAN+U (U = 3 eV on Cu), with Löwdin's projections of the states", "program": "our DFT code", "known_error": "In our tests on eleven compounds of Cr to Ni, VASP's U, which acts on other orbitals than our DFT code's, gave the d states 1 to 9 points more of the valence edge, in one made the lowest empty state another band's, and moved the d states' centre up by up to 0.4 eV and the anion's p down by up to 0.6 in the five where those were compared, while another choice of orbitals often changes a share by 10 to 60% of itself."}, "notes": ["Our DFT code projects the states on free atoms' orbitals, made orthogonal by Löwdin's method, and our own script averages over energy, so counts and shares are approximate.", "A shell's centre is the mean energy of the middle 80% of its filled states, over all its element's atoms, and its marks are the means around their 10% and 90% points. Its count includes its share of the bonds, so a formally empty shell has one too.", "What a shell has below the lowest energy that is counted, as in the 2s bands of N, O and F, is left out, so its count can be short.", "Energies are from the valence-band top, and states are counted down to −12 eV. A shell may have gaps between its marks, so its centre is a mean and needn't be a level. Weight in a distant band can pull a mark far out, and the centre too.", "The U lowers the filled states of the shell that it acts on and raises the empty ones, so these figures depend on its size.", "The shares of the highest filled and the lowest empty state are means over any states that are degenerate with them. Those within 0.3 eV can differ, since a flatter band nearby can outweigh that state.", "The rest of the states lies in shells that aren't named, such as most elements' outer s, or in no orbital, as between the atoms. Most metals' empty p shells aren't projected on, so their neighbours' counts and shares take in part of that weight.", "The empty d shell of Sr is projected on for the shares, and not for the counts.", "The d shells of Sr and La are wide enough to take in part of the neighbours' states, so their weight in the filled states can be too high.", "The f shell of La is empty in the free atom, so its count is mixed in from other states, and its weight in the filled states depends much on the projection.", "The remaining notes are on the crystal's structure and ground state.", "r²SCAN+U can choose the wrong magnetic order, or give one to a crystal that really has none.", "Where Cu is beyond divalent, the gap and the moments can be false: r²SCAN with a U gave both to LaCuO₃, whose films are paramagnetic metals (Wang et al., arXiv:2504.07369, 2025)."], "caution": "The crystal's structure or ground state is in some doubt; see the notes after the results.", "values": {"filled_shells": {"La 5d": {"electrons_per_atom": 1.1, "centre_eV": -3.23, "lower_mark_eV": -5.6, "upper_mark_eV": -1.1}, "La 4f": {"electrons_per_atom": 0.2, "centre_eV": -2.23, "lower_mark_eV": -4.7, "upper_mark_eV": -0.7}, "Cu 3d": {"electrons_per_atom": 9.1, "centre_eV": -3.84, "lower_mark_eV": -5.7, "upper_mark_eV": -1.4}, "Ru 4d": {"electrons_per_atom": 5.6, "centre_eV": -4.1, "lower_mark_eV": -6.0, "upper_mark_eV": -0.2}, "O 2p": {"electrons_per_atom": 5.0, "centre_eV": -2.74, "lower_mark_eV": -5.5, "upper_mark_eV": -0.8}}, "shares_within_0.3_eV_of_the_valence_band_top_percent": {"O 2p": 55, "Ru 4d": 33, "Cu 3d": 6, "La 5d": 2, "Sr 4d": 1, "La 4f": 1, "the rest": 3}, "shares_within_0.3_eV_of_the_conduction_band_bottom_percent": {"Cu 3d": 40, "Ru 4d": 29, "O 2p": 24, "La 5d": 1, "Sr 4d": 1, "the rest": 6}, "shares_of_the_highest_filled_state_percent": {"O 2p": 57, "Ru 4d": 36, "Cu 3d": 2, "Sr 4d": 1, "La 5d": 1, "the rest": 3}, "shares_of_the_lowest_empty_state_percent": {"Cu 3d": 48, "Ru 4d": 23, "O 2p": 19, "Sr 4d": 1, "La 5d": 1, "the rest": 8}}, "structure": {"cell": {"a": 5.672, "b": 5.702, "c": 9.47, "beta": 126.37}, "sites": [["Sr", "2a", 0, 0.2172, 0], ["La", "2a", 0.4914, 0.2923, 0.5004], ["Cu", "2a", 0.7481, 0.2441, 0.251], ["Ru", "2a", 0.2471, 0.247, 0.7492], ["O", "2a", 0.0146, 0.4583, 0.7841], ["O", "2a", 0.0924, 0.0294, 0.291], ["O", "2a", 0.4174, 0.4849, 0.2123], ["O", "2a", 0.4811, 0.0485, 0.7087], ["O", "2a", 0.5624, 0.2682, 1.001], ["O", "2a", 0.9135, 0.2342, 0.4987]], "relaxed_in": "r²SCAN+U (U = 3 eV on Cu)", "starting_structure": "a calculated one from the Materials Project"}, "ground_state": {"method": "r²SCAN+U", "program": "our DFT code", "energy_above_hull_meV_per_atom": 0, "magnetic_order": "antiferromagnetic"}, "notes_on_the_results": {"notes": ["The remaining notes are on the crystal's structure and ground state.", "The electrons with a U may settle in several states, and this is the lowest that a search found in this cell.", "The crystal has moments on Ru, which has no U, and in our tests on such compounds the gap in r²SCAN+U was typically a third of HSE06's.", "The ground state leaves out spin–orbit coupling, which is strong on Ru, and can change or remove the moments, and with them the order and any gap."]}, "run_times": {"this_property": ["Our DFT code, r²SCAN+U single point with density of states, 2 runs (40 atoms, 4×4×4 k-mesh, 8×8×8 k-mesh for the density of states, spin-polarised): 13 min each on 16 vCPUs (AMD EPYC).", "Of these, the runs added for the analysis of the shells (methods run: r²SCAN+U) used 3.4 vCPU-hours.", "Of these, the runs added for the analysis of the band edges (methods run: r²SCAN+U) used 3.4 vCPU-hours.", "A calculation may also rest on runs that weren't added for it."]}}